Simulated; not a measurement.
{"formula": "Pd8GaBi2", "space_group": "C2/m", "property": "optical response and colour of a metal", "method": {"name": "r²SCAN", "program": "dft", "known_error": "In our tests on 21 metals, its reflectance near 633 nm missed the measured one by 4 percentage points in the median, but by 19 to 28 in copper, TiN and AuAl₂, and in an earlier test by 38 in VN."}, "notes": ["The spectrum is that of independent particles, without local fields or spin–orbit coupling. The free electrons' damping isn't calculated, but taken as 0.1 eV. The transitions between bands are smeared by 0.1 eV, and their lifetimes, which would smooth peaks and dips, are left out.", "A reflectance is a flat surface's at normal incidence, and the colour is that of its mirror reflection in daylight. They and ε are means over polarisations. The film is free-standing and has that mean ε, and the sunlight is AM1.5G. The sphere is far smaller than the wavelength, and a value for a range is a mean over photon energy.", "The lowest plasmon is taken as the first energy at which ε₁ rises through zero with an ε₂ under 2, or under 5 if that zero is sharp."], "values": {"unscreened_plasma_energy_of_free_electrons_eV": 4.22, "least_unscreened_plasma_energy_over_polarisations_eV": 4.0, "polarisation_of_plasmon_and_onset": "in the direction in which the crystal conducts best", "lowest_plasmon_eV": null, "interband_onset_eV": null, "reflectance_percent": {"450 nm": 54, "550 nm": 59, "633 nm": 62, "650 nm": 62}, "permittivity_at_633_nm": {"ε1": -7.5, "ε2": 19}, "interband_ε2": {"0.5 eV": 89, "0.75 eV": 55, "1 eV": 40, "1.25 eV": 36, "1.5 eV": 28, "2 eV": 19, "3 eV": 11, "5 eV": 6.5}, "plasmonic_quality_−ε1/ε2_at_633_nm": 0.39, "colour_CIELAB": {"L*": 81, "a*": 1, "b*": 5, "C*": 5}, "sunlight_absorbed_by_an_opaque_piece_percent": 36, "daylight_through_a_10_nm_film_percent": 26, "width_of_hyperbolic_range_eV": 0.0, "absorption_of_a_small_sphere_in_water_um2_per_um3": {"400 to 700 nm": 19, "700 to 1350 nm": 4.4}, "mean_interband_ε2_from_800_to_2500_nm": 46}, "structure": {"cell": {"a": 14.834, "b": 4.253, "c": 6.15, "beta": 106.05}, "sites": [["Pd", "4i", 0.0814, 0, 0.4308], ["Pd", "4i", 0.1622, 0, 0.9254], ["Pd", "4i", 0.3415, 0, 0.7898], ["Pd", "4i", 0.4725, 0, 0.2237], ["Ga", "2a", 0, 0, 0], ["Bi", "4i", 0.3049, 0, 0.3315]], "relaxed_in": "r²SCAN", "starting_structure": "a calculated one from the Alexandria database"}, "ground_state": {"method": "r²SCAN", "program": "dft", "energy_above_hull_meV_per_atom": 41, "magnetic_order": "none"}, "notes_on_the_results": {"notes": ["The free electrons' plasma energy is 4.22 eV (4.5 along b, 4.1 along c and 4.0 perpendicular to the bc plane). The plasmon is given for light polarised in the direction in which the crystal conducts best. That polarisation's ε₁ first rises through zero at 7.17 eV, but with an ε₂ of 4.0 that is too damped to count as a plasmon. With such a loss a zero counts only if its width is under a fifth of its energy, and this one's width is more than that energy. That polarisation has no plasmon up to 24 eV.", "For light polarised in the direction in which the crystal conducts best, the ε₂ of the transitions between bands is already over 1 at 0.3 eV, the lowest energy that is looked at, so no onset is given.", "The absorption of a small sphere of it in water has no strong, clear peak between 0.5 and 5 eV, but rises to 72 μm² per μm³ by 5 eV. The sphere's plasmon needs ε₁ near −3.5 and a small ε₂.", "From 7.18 eV to 7.72 eV, ε₁ is negative for one polarisation and positive for another. But to count as hyperbolic it has to be larger in size than ε₂ in both, and no such range is 0.05 eV wide. Within that stretch it comes nearest at 7.57 eV, where ε is −0.18 + 3.7i at 41° from a and 0.17 + 3.3i at 25° from c."]}, "run_times": {"this_property": ["r²SCAN single point with independent-particle optics (11 atoms, 360 k-points, 180-point k-mesh for the optics, 191 bands, k·p interpolation between the k-points): 68 s on 16 vCPUs (AMD EPYC)."]}}